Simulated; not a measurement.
{"material": "amorphous Hf₀.₆Mg₀.₄O₁.₃₇N₀.₁₅ on 4H-SiC", "family": "amorphous insulators on GaN and silicon carbide", "design": {"channel": "4H-SiC", "host": "Hf", "guest": "Mg", "share": 0.4, "nitrogen": 0.1}, "what": "one cell of amorphous Hf₀.₆Mg₀.₄O₁.₃₇N₀.₁₅", "formula": "Hf26Mg17N6O60", "method": "Quenched from the melt with the learned potential PET-MAD, which also gave the vibrations, and relaxed with its cell in r²SCAN (our DFT code). The gap with vibrations is from one snapshot, so its difference from the gap at rest is noisy. A gap is at Γ. It passes over one filled level for every 20 anions, and up to as many empty ones that are spread over fewer than ten atoms. The optical permittivity is from r²SCAN in VASP.", "check_against_measurements": {"summary": "Barriers for holes were compared with 18 photoemission values from three groups, mostly of simple oxides on GaN. A change of insulator within one group's values was 0.63 eV off, against 1.03 eV for predicting no change, but among the metal oxides alone it was hardly better than predicting no change. Barriers for electrons failed the same check (1.6 eV off, no better than no change), and oxynitrides, the interface's own dipole and the other properties are unchecked.", "properties": {"barrier for holes": {"bar": "missed, with an error in a change of 0.63 eV, where 0.5 was allowed and predicting no change gives 1.03", "least_change_taken_as_resolved": "0.65 eV"}}, "failed": {"barrier for electrons": "an error in a change of 1.63 eV, against a bar of 0.50 and 1.60 for predicting no change"}}, "known_limit": "Against 12 measured cases on GaN and SiC, ten of this method's conduction edges were within about 0.8 eV, as often high as low. MgO's was about 3 eV too low, and that of an oxide of Al and Ti 1.5 eV too high. So a change in the barrier for electrons between insulators was no better than predicting none.", "caveats": ["By our own rule, a cell is partly crystallised if its cations' strongest Bragg peak is over half a perfect crystal's. Glassy ones have 0.15 to 0.4 of it, and some lie between.", "The hybrid's gaps of these glasses can miss those of real films by about 2 eV either way. Silica's is 9.9 eV against a measured 8.9 (Afanas'ev and Stesmans, 2000), and MgO's barriers on GaN are 2.3 eV for holes and 0.1 for electrons, against a measured 1.2 and 2.8 (Supardan and colleagues, 2019)."], "quench_ps": 14.1, "partly_crystallised": false, "density_g_cm3": 7.324, "optical_permittivity_zz": 3.866, "gap_ev": {"r2scan": 3.953, "hse06": 4.828, "dielectric_dependent_pbe0": 5.636, "dielectric_dependent_pbe0_with_vibrations": 5.468}, "cations": {"Hf": {"anions_around": 5.923, "median_bond_angstrom": 2.088}, "Mg": {"anions_around": 4.824, "median_bond_angstrom": 2.051}}, "largest_force_left_ev_angstrom": 0.034, "structure_from_learned_potential": {"lattice_angstrom": [[11.136, 0.0, 0.0], [0.0, 11.136, 0.0], [0.0, 0.0, 11.136]], "sites_fractional": [["Hf", 0.08, 0.0099, 0.8236], ["O", 0.6881, 0.4508, 0.251], ["O", 0.7908, 0.6978, 0.2774], ["Mg", 0.1654, 0.7173, 0.4296], ["Hf", 0.9221, 0.1092, 0.3007], ["O", 0.8096, 0.9476, 0.2806], ["N", 0.1423, 0.4318, 0.7819], ["Mg", 0.2335, 0.2958, 0.3346], ["Mg", 0.81, 0.555, 0.9316], ["O", 0.0029, 0.0315, 0.6581], ["O", 0.7412, 0.5986, 0.7414], ["O", 0.6881, 0.8399, 0.7415], ["N", 0.9958, 0.2711, 0.2334], ["Mg", 0.3558, 0.7381, 0.8431], ["O", 0.2563, 0.2549, 0.1599], ["Hf", 0.5713, 0.9269, 0.6178], ["Mg", 0.0377, 0.9084, 0.532], ["Mg", 0.309, 0.8819, 0.6293], ["O", 0.3165, 0.1608, 0.4081], ["O", 0.8405, 0.9101, 0.5732], ["O", 0.8642, 0.4005, 0.8487], ["O", 0.9067, 0.4979, 0.3299], ["O", 0.4451, 0.7926, 0.6877], ["Mg", 0.043, 0.4757, 0.4386], ["Hf", 0.2837, 0.9846, 0.3756], ["O", 0.4749, 0.5328, 0.6662], ["Hf", 0.3794, 0.004, 0.8942], ["O", 0.0266, 0.7524, 0.6321], ["O", 0.5231, 0.2712, 0.1651], ["O", 0.488, 0.6304, 0.8838], ["N", 0.3523, 0.6956, 0.3886], ["Mg", 0.6621, 0.1458, 0.1278], ["Hf", 0.7437, 0.8318, 0.1322], ["Hf", 0.5625, 0.6262, 0.0469], ["Mg", 0.0882, 0.9028, 0.1469], ["Hf", 0.5132, 0.4382, 0.8305], ["Hf", 0.0425, 0.7495, 0.9449], ["O", 0.5261, 0.0139, 0.7931], ["O", 0.1935, 0.6662, 0.8467], ["Mg", 0.7127, 0.2401, 0.4427], ["O", 0.9993, 0.7974, 0.382], ["Hf", 0.3999, 0.2474, 0.0326], ["O", 0.1235, 0.3275, 0.4669], ["O", 0.9507, 0.7842, 0.1064], ["Hf", 0.7452, 0.5507, 0.4016], ["Hf", 0.3881, 0.5558, 0.5032], ["O", 0.8006, 0.6742, 0.5253], ["O", 0.2133, 0.5863, 0.5586], ["O", 0.1267, 0.9038, 0.9713], ["Hf", 0.841, 0.3602, 0.1833], ["Hf", 0.9758, 0.6248, 0.2071], ["O", 0.5419, 0.2568, 0.9096], ["Hf", 0.0946, 0.5895, 0.6935], ["O", 0.0801, 0.3623, 0.9974], ["N", 0.5674, 0.7742, 0.1692], ["Hf", 0.8042, 0.4382, 0.6738], ["O", 0.6392, 0.4779, 0.9628], ["O", 0.3476, 0.4378, 0.3662], ["O", 0.1178, 0.6214, 0.0682], ["O", 0.761, 0.201, 0.2769], ["Mg", 0.6876, 0.9688, 0.8764], ["Hf", 0.1955, 0.4917, 0.9437], ["O", 0.891, 0.5154, 0.0933], ["O", 0.4478, 0.9363, 0.3176], ["O", 0.7284, 0.7034, 0.0034], ["Mg", 0.7255, 0.2928, 0.9008], ["O", 0.9663, 0.5008, 0.6036], ["Hf", 0.5167, 0.4067, 0.2765], ["Hf", 0.5129, 0.7685, 0.3442], ["N", 0.6364, 0.1041, 0.5766], ["O", 0.6256, 0.8335, 0.4708], ["O", 0.1389, 0.1966, 0.716], ["O", 0.9416, 0.8746, 0.832], ["O", 0.4429, 0.5364, 0.1593], ["Hf", 0.8185, 0.0865, 0.6428], ["O", 0.2807, 0.1588, 0.9148], ["Hf", 0.855, 0.7533, 0.7032], ["Hf", 0.0525, 0.1936, 0.5532], ["O", 0.9501, 0.6397, 0.8305], ["Hf", 0.017, 0.3042, 0.8261], ["N", 0.3542, 0.4045, 0.9246], ["Hf", 0.8245, 0.8228, 0.4119], ["O", 0.7516, 0.1191, 0.8056], ["O", 0.0221, 0.1474, 0.9246], ["O", 0.7514, 0.4045, 0.5049], ["O", 0.5599, 0.5765, 0.408], ["Mg", 0.5805, 0.1825, 0.7515], ["O", 0.875, 0.1592, 0.4802], ["O", 0.7813, 0.2588, 0.0551], ["Mg", 0.4158, 0.9114, 0.1393], ["O", 0.5439, 0.294, 0.4194], ["O", 0.2411, 0.9239, 0.2168], ["O", 0.1236, 0.585, 0.3117], ["O", 0.6549, 0.3516, 0.7379], ["Mg", 0.2925, 0.5801, 0.2525], ["O", 0.4468, 0.0671, 0.0541], ["O", 0.4211, 0.2524, 0.6759], ["Hf", 0.0926, 0.2072, 0.0965], ["O", 0.7024, 0.9819, 0.0487], ["O", 0.9125, 0.2597, 0.6715], ["Hf", 0.4585, 0.1756, 0.5223], ["O", 0.0161, 0.0525, 0.158], ["O", 0.0753, 0.0654, 0.418], ["O", 0.4131, 0.9963, 0.5494], ["Mg", 0.2798, 0.2836, 0.7772], ["O", 0.2054, 0.8761, 0.4971], ["O", 0.246, 0.9489, 0.773], ["Mg", 0.5777, 0.6775, 0.7294], ["O", 0.3859, 0.847, 0.9735]]}, "structure_after_r2scan": {"lattice_angstrom": [[11.112, 0.066, 0.272], [0.066, 11.159, -0.088], [0.272, -0.088, 11.158]], "sites_fractional": [["Hf", 0.0739, 0.0074, 0.8211], ["O", 0.6933, 0.4488, 0.2548], ["O", 0.7858, 0.7, 0.2787], ["Mg", 0.1642, 0.7145, 0.4342], ["Hf", 0.9271, 0.1135, 0.2988], ["O", 0.8108, 0.9493, 0.2777], ["N", 0.1394, 0.4292, 0.7818], ["Mg", 0.2424, 0.2966, 0.3387], ["Mg", 0.8122, 0.5557, 0.933], ["O", 0.0021, 0.0318, 0.6562], ["O", 0.7411, 0.5964, 0.7385], ["O", 0.6862, 0.8388, 0.7413], ["N", 0.9973, 0.2711, 0.2299], ["Mg", 0.3529, 0.7345, 0.8426], ["O", 0.2569, 0.2599, 0.1645], ["Hf", 0.5701, 0.9286, 0.621], ["Mg", 0.0326, 0.9053, 0.5301], ["Mg", 0.3082, 0.8765, 0.626], ["O", 0.3148, 0.1607, 0.4181], ["O", 0.8428, 0.9107, 0.5703], ["O", 0.8627, 0.4026, 0.8484], ["O", 0.9086, 0.5008, 0.3262], ["O", 0.4447, 0.7897, 0.6867], ["Mg", 0.0391, 0.4741, 0.4329], ["Hf", 0.2748, 0.9873, 0.3753], ["O", 0.4744, 0.5315, 0.668], ["Hf", 0.3682, 0.0003, 0.8978], ["O", 0.0268, 0.7475, 0.6236], ["O", 0.5253, 0.2661, 0.1649], ["O", 0.4872, 0.6298, 0.8843], ["N", 0.3544, 0.6964, 0.3917], ["Mg", 0.6747, 0.1475, 0.1333], ["Hf", 0.7439, 0.8327, 0.1314], ["Hf", 0.5623, 0.6284, 0.0443], ["Mg", 0.0918, 0.8983, 0.1466], ["Hf", 0.5097, 0.4407, 0.8294], ["Hf", 0.0375, 0.7522, 0.941], ["O", 0.5201, 0.0143, 0.7977], ["O", 0.1896, 0.6645, 0.8424], ["Mg", 0.7145, 0.2423, 0.4453], ["O", 0.9994, 0.7945, 0.3719], ["Hf", 0.4013, 0.2457, 0.0356], ["O", 0.119, 0.3274, 0.4635], ["O", 0.9461, 0.7862, 0.1058], ["Hf", 0.7452, 0.5536, 0.404], ["Hf", 0.3932, 0.5568, 0.5055], ["O", 0.8011, 0.6779, 0.5241], ["O", 0.2179, 0.5869, 0.561], ["O", 0.1245, 0.9031, 0.9676], ["Hf", 0.848, 0.3639, 0.1789], ["Hf", 0.9789, 0.629, 0.208], ["O", 0.5403, 0.2601, 0.9106], ["Hf", 0.0931, 0.5848, 0.6934], ["O", 0.0767, 0.3603, 0.9979], ["N", 0.565, 0.7757, 0.1682], ["Hf", 0.8064, 0.4342, 0.673], ["O", 0.6392, 0.478, 0.9609], ["O", 0.3534, 0.4372, 0.3704], ["O", 0.1151, 0.6261, 0.0658], ["O", 0.7658, 0.2022, 0.2776], ["Mg", 0.6802, 0.9698, 0.8783], ["Hf", 0.1893, 0.4913, 0.9425], ["O", 0.8922, 0.5213, 0.0933], ["O", 0.4448, 0.9392, 0.3194], ["O", 0.7292, 0.7048, 0.0009], ["Mg", 0.718, 0.3034, 0.9066], ["O", 0.9671, 0.5021, 0.6012], ["Hf", 0.5236, 0.4019, 0.2768], ["Hf", 0.5121, 0.774, 0.3458], ["N", 0.6372, 0.1034, 0.5777], ["O", 0.6266, 0.837, 0.4692], ["O", 0.1405, 0.1949, 0.7134], ["O", 0.9425, 0.873, 0.8295], ["O", 0.452, 0.5322, 0.1623], ["Hf", 0.8185, 0.0872, 0.6407], ["O", 0.2725, 0.1611, 0.9255], ["Hf", 0.8531, 0.7484, 0.6981], ["Hf", 0.0576, 0.1921, 0.5529], ["O", 0.9469, 0.6414, 0.8278], ["Hf", 0.014, 0.302, 0.8286], ["N", 0.3494, 0.4043, 0.9259], ["Hf", 0.8217, 0.8272, 0.4081], ["O", 0.748, 0.1163, 0.8048], ["O", 0.0192, 0.146, 0.9248], ["O", 0.7536, 0.4073, 0.505], ["O", 0.5619, 0.58, 0.4117], ["Mg", 0.5797, 0.1826, 0.7532], ["O", 0.8793, 0.1618, 0.4797], ["O", 0.7844, 0.2637, 0.0529], ["Mg", 0.4175, 0.91, 0.1394], ["O", 0.5451, 0.2913, 0.4202], ["O", 0.242, 0.9202, 0.2175], ["O", 0.1273, 0.5837, 0.3103], ["O", 0.6557, 0.3504, 0.7379], ["Mg", 0.3012, 0.577, 0.26], ["O", 0.4361, 0.0654, 0.0526], ["O", 0.4228, 0.2523, 0.6793], ["Hf", 0.1014, 0.205, 0.0912], ["O", 0.7009, 0.9821, 0.0507], ["O", 0.9145, 0.2602, 0.6719], ["Hf", 0.4593, 0.1726, 0.5248], ["O", 0.0276, 0.0526, 0.1564], ["O", 0.0807, 0.0634, 0.4135], ["O", 0.4151, 0.9952, 0.5557], ["Mg", 0.2776, 0.2797, 0.7823], ["O", 0.2036, 0.8766, 0.4976], ["O", 0.2439, 0.9514, 0.7704], ["Mg", 0.5789, 0.6769, 0.7268], ["O", 0.383, 0.844, 0.9734]]}, "run_times": ["r²SCAN and HSE06 on the channel's crystal in our DFT code (8 atoms): 8 s on 16 vCPUs (Intel Xeon).", "melt, quench and vibrations of the glass with PET-MAD, 6 runs (109 atoms): 982 to 1,093 s each on 4 vCPUs (Intel Xeon).", "r²SCAN relaxation of the glass in our DFT code, 6 runs (109 atoms): 286 to 895 s each on 16 vCPUs (Intel Xeon).", "levels of the glass in our DFT code, once with HSE06 and twice with dielectric-dependent PBE0, 6 runs (109 atoms): 573 to 1,257 s each on 16 vCPUs (Intel Xeon).", "melt and quench of the insulator on the channel with PET-MAD, 10 runs (280 atoms): 1,103 to 1,906 s each on 16 vCPUs (AMD EPYC, Intel Xeon).", "r²SCAN relaxation of the stack in our DFT code, 10 runs (376 atoms): 201 to 757 s each on 16 vCPUs (Intel Xeon)."]}